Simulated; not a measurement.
{"formula": "K2Te", "space_group": "Fm-3m", "property": "point defect", "of": {"defect": "interstitial H"}, "method": {"name": "HSE06 supercell at one k-point, with the atoms held where r²SCAN+rVV10 left them after a search in PBEsol, and corrected for its size", "program": "VASP 6.6.1, with our DFT code for the band gap and the permittivities, and pydefect 0.10.1 for the correction", "known_error": "Hydrogen's levels were 0.09 eV from measured ones on average in eight semiconductors."}, "notes": ["Charges from +1 to −1 were calculated, in a supercell of 48 atoms whose images lie 14.1 Å apart. There, at one mean-value k-point, away from Γ, VASP relaxed ten defect structures with PBEsol, and then, with r²SCAN+rVV10, the best at each charge that the defect held. A relaxation stops, often at its first step in the second functional, once it is predicted to gain under 4 meV more in the first or 8 meV in the second, and that gain is counted. One that runs out of steps may have up to 50 meV left. The size correction (after Kumagai and Oba) uses a static permittivity of 5.4.", "Only the nearest neighbours are listed, so longer bonds may be left out.", "The remaining notes are on the crystal's structure and ground state.", "The gap in r²SCAN+rVV10 is typically 20 to 30% too narrow, by our tests.", "With spin–orbit coupling a gap in r²SCAN+rVV10 is usually too narrow, so it needn't be nearer the real one than the gap without."], "caution": "Some of these results are doubtful; see the notes after them.", "values": {"host_band_gap_eV": 2.99, "stable_charges": [1, -1], "transition_levels": [{"charges": "+1/-1", "above_valence_band_eV": 1.8, "below_conduction_band_eV": 1.19}]}, "structure": {"cell": {"a": 8.12}, "sites": [["K", "8c", 0.25, 0.25, 0.25], ["Te", "4a", 0, 0, 0]], "relaxed_in": "r²SCAN+rVV10", "starting_structure": "a measured one from the Crystallography Open Database"}, "ground_state": {"method": "r²SCAN+rVV10", "program": "our DFT code", "energy_above_hull_meV_per_atom": 0, "magnetic_order": "none"}, "notes_on_the_results": {"notes": ["VASP then ran HSE06 on three of the defect's structures and on the perfect cell, with the atoms held. Those are the states that were stable in r²SCAN or might become so, and the hybrid hasn't tested any other charge. The valence-band top is the perfect cell's highest level, moved by r²SCAN's step from its k-point to the true top, and the gap of 3.0 eV is HSE06's by our DFT code. These values leave out spin–orbit coupling, which narrows the ground state's gap by 0.21 eV.", "As the Fermi level rises through the gap, the defect's charge goes from +1 to −1. (+1/−1) lies 1.80 eV above the valence-band top and 1.19 eV below the conduction-band bottom. It takes more than one electron at once (negative U), and there the charge 0 lies 0.21 eV higher.", "Counting from the valence-band top, the study from r²SCAN+rVV10's energies, in the same gap, has (+1/−1) at 1.65 eV.", "At a charge of +1, it has 1 Te at 1.68 Å. At a charge of −1, it has 8 K at 3.05 to 3.56 Å.", "HSE06 often makes so wide a gap too narrow, by a few tenths of an eV or, in the widest, by over 2 eV, so levels may lie further from one edge or both than is given, and one just inside the true gap may be missed.", "Another form of this crystal is 1 meV per atom lower, so this one may be unstable to a distortion that this supercell can't hold."]}, "run_times": {"this_property": ["Our DFT code, r²SCAN single point, 2 runs (3 atoms): 4 s (4×4×4 k-mesh) and 4 s (7×7×7 k-mesh) on 4 vCPUs (AMD EPYC).", "Our DFT code, r²SCAN single point with band energies, 2 runs (3 atoms, 4×4×4 k-mesh): 3 s (bands at 12 k-points) and 4 s (bands at 33 k-points) on 4 vCPUs (AMD EPYC).", "Our DFT code, HSE06 single point with band energies (3 atoms, 4×4×4 k-mesh, bands at 1 k-point): 10 s on 16 vCPUs (AMD EPYC).", "Our DFT code, r²SCAN single point with band energies (3 atoms, 5×5×5 k-mesh, bands at 4 k-points): 5 s on 4 vCPUs (AMD EPYC).", "Our DFT code, r²SCAN DFPT Γ-point phonons, permittivity and Born charges with their ground state (3 atoms, 5×5×5 k-mesh, further k-points of its own for the field's response): 17 s on 4 vCPUs (AMD EPYC).", "pydefect, finite-size charge corrections, 12 runs: 2 to 5 s each on 4 vCPUs (AMD EPYC), summing to 29 s.", "Its runs, timed or not, include those on the perfect crystal, and the semilocal search for the defect's structures."]}}